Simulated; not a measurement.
{"formula": "CrPd12Bi3", "space_group": "P4/mmm", "property": "orbital make-up of the electronic states", "method": {"name": "r²SCAN, with Löwdin's projections of the states", "program": "our DFT code", "known_error": "In our tests on 61 crystals, our DFT code and VASP agreed within 0.05 eV on a centre and 1 point on a share nine times in ten, but another choice of orbitals often changes a share by 10 to 60% of itself, and typically moves a centre by 0.1 eV, or by 0.3 for an early metal's d and 0.7 for a metal's p."}, "notes": ["Our DFT code projects the states on free atoms' orbitals, made orthogonal by Löwdin's method, and our own script averages over energy, so counts and shares are approximate.", "A shell's centre is the mean energy of the middle 80% of its filled states, over all its element's atoms, and its marks are the means around their 10% and 90% points. Its count includes its share of the bonds, so a formally empty shell has one too.", "Energies are from the Fermi level, and states are counted down to −12 eV, or −17 for Cr 3d, Bi 6s and Bi 6p. A shell may have gaps between its marks, so its centre is a mean and needn't be a level. Weight in a distant band can pull a mark far out, and the centre too.", "Densities of states are of both spins, and are converged to about 5%, except beside narrow peaks and in dips. Those at the Fermi level are averaged over about 0.1 eV, so beside a steep edge they take in its tail.", "The rest of the states lies in shells that aren't named, such as most elements' outer s, or in no orbital, as between the atoms. Most metals' empty p shells aren't projected on, so their neighbours' counts and shares take in part of that weight.", "These states are calculated without spin–orbit coupling, which would split Bi 6p.", "The remaining notes are on the crystal's structure and ground state.", "r²SCAN puts the magnetic metals Cr, Fe and Co too low in energy beside many of their compounds, so one that has been made can seem unstable, most of all where that element is among its competing phases.", "r²SCAN can give a metal moments that are too large, or that the real one lacks, and can choose the wrong order."], "structure": {"cell": {"a": 4.048, "c": 16.238}, "sites": [["Cr", "1a", 0, 0, 0], ["Pd", "1c", 0.5, 0.5, 0], ["Pd", "1d", 0.5, 0.5, 0.5], ["Pd", "2h", 0.5, 0.5, 0.2493], ["Pd", "4i", 0, 0.5, 0.1162], ["Pd", "4i", 0, 0.5, 0.3729], ["Bi", "1b", 0, 0, 0.5], ["Bi", "2g", 0, 0, 0.2374]], "relaxed_in": "r²SCAN", "starting_structure": "a calculated one from the Alexandria database"}, "values": {"filled_shells": {"Cr 3d": {"electrons_per_atom": 4.8, "centre_eV": -1.5, "lower_mark_eV": -4.0, "upper_mark_eV": -0.2}, "Pd 4d": {"electrons_per_atom": 9.3, "centre_eV": -2.81, "lower_mark_eV": -4.6, "upper_mark_eV": -1.1}, "Bi 6s": {"electrons_per_atom": 1.7, "centre_eV": -11.43, "lower_mark_eV": -12.7, "upper_mark_eV": -2.6}, "Bi 6p": {"electrons_per_atom": 2.9, "centre_eV": -4.7, "lower_mark_eV": -6.2, "upper_mark_eV": -1.4}}, "states_at_the_fermi_level_per_eV_per_atom": 0.36, "mean_states_per_eV_per_atom_in_ranges_from_the_fermi_level": {"−1.5 to 0 eV": 0.94, "−0.3 to 0 eV": 0.61, "0 to 0.3 eV": 0.45, "0 to 1.5 eV": 0.44}, "shares_at_the_fermi_level_percent": {"Pd 4d": 50, "Cr 3d": 22, "Bi 6p": 17, "Bi 6s": 1, "the rest": 10}, "states_at_the_fermi_level_per_eV_per_atom_of_its_element": {"Cr 3d": 1.25, "Pd 4d": 0.24, "Bi 6s": 0.024, "Bi 6p": 0.33}}, "ground_state": {"method": "r²SCAN", "program": "our DFT code", "energy_above_hull_meV_per_atom": 10, "magnetic_order": "antiferromagnetic"}, "notes_on_the_results": {"notes": ["Within 1.5 eV of the Fermi level the density of states, per eV and atom and averaged over about 0.1 eV, is highest (1.83) at the lower end of that range. Within 1.5 eV of the Fermi level it is lowest (0.31) at the upper end of that range."]}, "run_times": {"this_property": ["Our DFT code, r²SCAN single point with density of states (32 atoms, 108 k-points, 576-point k-mesh for the density of states, spin-polarised): 9.7 min on 16 vCPUs (Intel Xeon)."]}}